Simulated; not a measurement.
{"formula": "Ca2SiB2O7", "space_group": "P-42_1m", "property": "surface energy and band edges", "of": {"face": "(1 0 1)", "termination": "O (out of BO2), with Ca at 0.25 Å, O at 1.02 Å, BO (out of BO2) at 1.17 Å and SiO at 1.54 Å beneath it as cut"}, "method": {"name": "r²SCAN on a slab", "program": "dft"}, "notes": ["The cut isn't flat, but goes round some atoms.", "The cut breaks 23.0 Ca–O (2.33 to 2.58 Å) and 3.3 Si–O (1.64 Å) bonds per nm², for the two new faces together.", "The slab is bare and stoichiometric. A learned potential (PET-OMat) chose its cut and starting positions, from which r²SCAN relaxed it, with its middle held.", "The remaining notes are on the crystal's structure and ground state.", "The gap in r²SCAN is typically 20 to 30% too narrow, by our tests."], "caution": "Some of these results are doubtful; see the notes after them.", "structure": {"cell": {"a": 7.103, "c": 4.806}, "sites": [["Ca", "4e", 0.1604, 0.6604, 0.4895], ["Si", "2a", 0, 0, 0], ["B", "4e", 0.3671, 0.8671, 0.0381], ["O", "2c", 0, 0.5, 0.8413], ["O", "4e", 0.3559, 0.8559, 0.7513], ["O", "8f", 0.0788, 0.1763, 0.813]], "relaxed_in": "r²SCAN", "starting_structure": "a measured one from the Crystallography Open Database", "slab": {"atoms": 120, "thickness_A": 19.9, "surface_cell": {"a": 7.1, "b": 8.58, "gamma": 90.0}}}, "values": {"surface_energy_J_per_m2": null, "ionisation_energy_eV": null, "electron_affinity_eV": null}, "ground_state": {"method": "r²SCAN", "program": "dft", "energy_above_hull_meV_per_atom": 0, "magnetic_order": "none"}, "notes_on_the_results": {"notes": ["More than 3.5 Å below the face, neighbouring atoms move 0.5 Å against each other as the slab relaxes, so it may no longer be a piece of this crystal. So its figures are unreliable, and none is given as a value."], "on_the_method": {"known_error": "None applies, since it gives no value."}}, "run_times": {"this_property": ["The learned potential PET-OMat, first guess at the structure, which DFT may not use (24 atoms): 12 s on 4 vCPUs (AMD EPYC).", "The learned potential PET-OMat, screening and relaxations of candidate slabs, 4 runs (at most 128 atoms): from 2.2 min (1 face) to 14 min (12 faces) on 16 vCPUs, summing to 22 min.", "r²SCAN relaxation in a fixed cell, 6 runs (cell with vacuum): from 28 s (48 atoms, 12 k-points, 7 steps) to 2.0 min (144 atoms, 6 k-points, 7 steps) on 16 vCPUs (AMD EPYC), summing to 6.3 min.", "r²SCAN single point, 6 runs: from 17 s (24 atoms, 63 k-points) to 81 s (96 atoms, 6 k-points, cell with vacuum) on 4 vCPUs, summing to 3.9 min.", "r²SCAN single point, 11 runs: from 19 s (48 atoms, 15 k-points, cell with vacuum) to 5.3 min (120 atoms, 49 k-points, cell with vacuum) on 16 vCPUs (AMD EPYC), summing to 17 min.", "r²SCAN single point with band energies, 3 runs (cell with vacuum): from 71 s (72 atoms, 15 k-points, bands at 22 k-points) to 3.6 min (144 atoms, 6 k-points, bands at 14 k-points) on 16 vCPUs (AMD EPYC), summing to 6.9 min.", "r²SCAN single point with band energies, 2 runs (24 atoms, bands at 1 k-point): 12 s (36 k-points) and 13 s (45 k-points) on 4 vCPUs (AMD EPYC).", "HSE06 single point with band energies (24 atoms, 36 k-points, bands at 1 k-point): 25 s on 16 vCPUs (AMD EPYC).", "HSE06 single point (96 atoms, 4 k-points, cell with vacuum): 34 min on 32 vCPUs (AMD EPYC).", "HSE06 single point (48 atoms, 6 k-points, cell with vacuum): 4.8 min on 16 vCPUs (AMD EPYC).", "Together these used 34 vCPU-hours.", "These runs were for 5 cuts of its faces together."]}}